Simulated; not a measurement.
{"material": "LaB₆ on SiGe(110)", "family": "metallic compounds on silicon and germanium", "design": {"semiconductor": "SiGe", "face": "(110)", "contact": "LaB6"}, "name": "LaB₆ on SiGe(110)", "semiconductor": "SiGe", "semiconductor_face": "(110)", "contact": "LaB6", "contact_structure": "relaxed from COD 2104747", "contact_space_group": "Pm-3m", "spin": "none, so any magnetic order is left out", "terminating_element": null, "segregated_element": null, "method": "Periodic cells of alternating semiconductor and contact, each with two interfaces and its own orientation of the contact, which takes the strain. The learned potential PET-MAD chose each cell's endings and arrangement. Our DFT code then relaxed all but the semiconductor's middle in r²SCAN (PAW, 480 eV). A barrier joins r²SCAN's Fermi level to the bulk's HSE06 band edges through the electrostatic potential in that middle, with spin–orbit coupling in the valence edge. It and the interface energy are means of the cell's two interfaces. The interface energy is against the bulk semiconductor and the strained contact, whose strain energy is the learned potential's, at the chemical potentials given, which are in the middle of any range that is left free, and against the pure element for any added atoms. That with no reservoir has each cell at the potentials that favour it least, of those that the two crystals allow. A relaxation has settled once its forces are under 0.12 eV/Å and the next step promises under 0.03 eV, or once they are under 0.35 eV/Å and two steps have gained under 0.03 eV.", "check_against_measurements": {"summary": "This method failed its comparison with measurements on such contacts. Against published barriers of 12 compound contacts on Si and Ge, half of them sputtered nitrides and most with one reading, it was 0.30 eV off (root mean square). The difference between two contacts was 0.36 eV off, which is worse than the 0.26 eV of predicting none, and had the right sign in only 7 of 18 pairs that differ by 0.2 eV or more. Three of the nitrides, including the worst miss, had an amorphous layer at the interface, which the calculation lacks, but it fails without them too. SiGe and interface energies are unchecked. So these values are this method's, and aren't known to be a real contact's.", "properties": {}}, "notes": ["with one cell, the barrier is that of the arrangement found, and another search could give a different one", "every interface is clean and at 0 K; the search lets the outer 3 to 4 Å of each crystal mix, which for a reactive metal can take up most or all of the contact, as that may be only 11 Å thick", "the search is short and can miss the lowest arrangement, and the barriers have no image lowering or band bending", "the k-mesh is shifted to leave out the zone's centre, so states at a band's very edge aren't sampled; a negative barrier means that the Fermi level lies in the band, and its size is rough", "VASP supplied the band edges' small steps from the k-mesh to the true extrema, and the spin–orbit shift", "SiGe is an ordered crystal, which stands for the alloy with equal parts"], "electron_barrier_eV": 0.57, "hole_barrier_eV": 0.46, "hse06_band_gap_eV": 1.03, "interface_energy_J_per_m2": 1.5, "interface_energy_with_no_reservoir_J_per_m2": 2.49, "values_are": "means over the cells", "cells_without_a_result": 0, "barrier_standard_error_eV": 0.24, "barrier_standard_error_is": "from the difference between a cell's two interfaces", "chemical_potentials_against_the_elements_eV": {"Si": 0.01, "Ge": 0.01, "La": -2.24, "B": -0.36}, "cells": [{"contact_face": "(100)", "contact_strains_percent": [5.6, -0.5], "area_angstrom2": 108.7, "formula": "B108Ge62La24Si59", "electron_barrier_eV": 0.57, "hole_barrier_eV": 0.46, "interface_energy_J_per_m2": 1.5, "rough_electron_barriers_at_the_semiconductors_upper_and_lower_faces_from_the_field_in_its_middle_eV": [0.81, 0.33], "depth_of_the_deepest_atom_whose_bonding_differs_from_the_bulks_angstrom": 3.8, "k_mesh": [4, 2, 1], "largest_force_eV_per_angstrom": 0.11, "relaxation_settled": true, "thickest_mixed_layer_angstrom": 0.0, "contact_atoms": 132, "contact_atoms_over_3.6_angstrom_from_the_semiconductors": 80, "structure_from_the_learned_potential": {"lattice_angstrom": [[-7.841, 5.545, 0.0], [-3.921, -11.089, 0.0], [0.642, 5.449, 37.554]], "species": ["B", "B", "B", "B", "B", "B", "B", "B", "B", "B", "B", "B", "B", "B", "B", "B", "B", "B", "B", "B", "B", "B", "B", "B", "B", "B", "B", "B", "B", "B", "La", "La", "La", "La", "La", "La", "Ge", "Ge", "Ge", "Ge", "Si", "Ge", "Si", "Si", "Si", "Ge", "Ge", "Ge", "Si", "Si", "Si", "Ge", "Ge", "Si", "Ge", "Si", "Ge", "Si", "Ge", "Ge", "Ge", "Si", "Si", "Si", "Si", "Si", "Si", "Si", "Ge", "Ge", "Ge", "Ge", "Ge", "Si", "Si", "Si", "Si", "Si", "Ge", "Ge", "Ge", "Ge", "Ge", "Si", "Si", "Si", "Si", "Si", "Ge", "Ge", "Ge", "Ge", "Ge", "Si", "Si", "Si", "Si", "Si", "Ge", "Ge", "Ge", "Ge", "Ge", "Si", "Si", "Si", "Si", "Si", "Ge", "Ge", "Ge", "Ge", "Ge", "Si", "Si", "Si", "Si", "Si", "Ge", "Ge", "Ge", "Ge", "Ge", "Si", "Si", "Si", "Si", "Si", "Ge", "Ge", "Ge", "Ge", "Ge", "Si", "Ge", "Ge", "Ge", "Si", "Si", "Si", "Ge", "Ge", "Si", "Si", "Ge", "Ge", "Si", "Ge", "Si", "Ge", "Si", "Ge", "Si", "Ge", "Si", "Ge", "Si", "La", "La", "La", "La", "La", "La", "B", "B", "B", "B", "B", "B", "B", "B", "B", "B", "B", "B", "B", "B", "B", "B", "B", "B", "B", "B", "B", "B", "B", "B", "B", "B", "B", "B", "B", "B", "B", "B", "B", "B", "B", "B", "La", "La", "La", "La", "La", "La", "B", "B", "B", "B", "B", "B", "B", "B", "B", "B", "B", "B", "B", "B", "B", "B", "B", "B", "B", "B", "B", "B", "B", "B", "B", "B", "B", "B", "B", "B", "B", "B", "B", "B", "B", "B", "La", "La", "La", "La", "La", "La", "B", "B", "B", "B", "B", "B"], "cartesian_positions_angstrom": [[-5.131, -1.736, -14.854], [-5.716, -3.398, -14.851], [-1.198, 0.126, -14.807], [-3.982, -3.954, -14.843], [-7.902, 3.446, -14.807], [-5.943, -0.261, -14.819], [-7.094, 1.959, -14.815], [-7.298, 5.109, -14.793], [-7.669, 0.292, -14.817], [-5.934, -9.492, -14.772], [-5.358, -7.833, -14.765], [-3.409, -2.273, -14.823], [-1.783, -1.537, -14.8], [-5.362, 1.417, -14.798], [-7.312, -4.132, -14.758], [-3.163, -5.44, -14.791], [-3.744, 2.15, -14.769], [-9.278, -0.447, -14.783], [-3.738, -7.112, -14.762], [-9.86, -2.113, -14.739], [-9.601, -5.257, -14.733], [-7.065, -7.275, -14.725], [-7.881, -5.796, -14.709], [-9.032, -3.593, -14.697], [-4.594, -2.866, -13.617], [-0.603, -0.957, -13.57], [-6.52, 0.833, -13.566], [-6.501, -8.423, -13.496], [-2.58, -6.535, -13.498], [-8.41, -4.697, -13.425], [-3.59, -9.323, -12.932], [-1.667, -3.721, -12.975], [-7.492, -1.857, -12.954], [-5.555, 3.577, -12.924], [-5.414, -5.565, -12.923], [-3.616, -0.049, -12.928], [-4.848, -2.497, -11.605], [-0.477, -1.313, -11.555], [-6.876, 1.058, -11.536], [-6.06, -8.09, -11.433], [-8.188, -4.804, -11.327], [-2.504, -6.814, -11.362], [-2.674, -1.934, -10.736], [-7.932, -6.984, -10.343], [-8.384, -0.19, -10.199], [-9.977, -3.742, -10.14], [-5.947, -4.126, -10.099], [-5.193, 1.818, -9.999], [-3.975, -5.579, -9.833], [-11.6, -5.466, -9.757], [-3.592, -0.041, -9.652], [-2.168, -4.021, -9.604], [-5.687, -9.68, -9.562], [-5.92, -2.793, -8.004], [-7.851, -1.337, -8.034], [-9.791, -2.749, -7.939], [-7.846, -6.997, -7.879], [-5.88, 2.698, -7.845], [-7.789, 4.153, -7.834], [-3.918, -6.905, -7.822], [-3.959, -1.391, -7.726], [-5.843, -8.283, -7.692], [-1.951, -2.72, -7.668], [-3.954, 0.02, -5.824], [-7.835, -5.531, -5.948], [0.042, -0.002, -5.879], [-3.92, -5.512, -5.88], [-7.841, -0.056, -5.943], [-5.893, -4.121, -5.95], [-5.916, 1.361, -5.864], [-1.927, -4.193, -5.813], [-1.944, 1.341, -5.826], [-9.781, -4.131, -5.931], [-5.881, -8.317, -3.921], [-5.881, -2.772, -3.921], [-9.802, -2.772, -3.921], [-1.96, -2.772, -3.921], [-5.881, 2.772, -3.921], [-3.921, -1.386, -3.921], [-7.841, -6.931, -3.921], [-7.841, 4.158, -3.921], [-3.921, -6.931, -3.921], [-7.841, -1.386, -3.921], [-3.921, -5.545, -1.96], [-3.921, 0.0, -1.96], [-7.841, 0.0, -1.96], [-11.762, -5.545, -1.96], [-7.841, -5.545, -1.96], [-1.96, 1.386, -1.96], [-5.881, -4.158, -1.96], [-9.802, -4.158, -1.96], [-1.96, -4.158, -1.96], [-5.881, 1.386, -1.96], [-1.96, -2.772, 0.0], [-5.881, -8.317, 0.0], [-5.881, 2.772, 0.0], [-9.802, -2.772, 0.0], [-5.881, -2.772, 0.0], [-3.921, -6.931, 0.0], [-3.921, -1.386, 0.0], [-7.841, -1.386, 0.0], [-7.841, 4.158, 0.0], [-7.841, -6.931, 0.0], [-11.762, -5.545, 1.96], [-3.921, -5.545, 1.96], [-7.841, -5.545, 1.96], [-7.841, 0.0, 1.96], [-3.921, 0.0, 1.96], [-1.96, -4.158, 1.96], [-1.96, 1.386, 1.96], [-5.881, 1.386, 1.96], [-9.802, -4.158, 1.96], [-5.881, -4.158, 1.96], [-9.802, -2.772, 3.921], [-1.96, -2.772, 3.921], [-5.881, -2.772, 3.921], [-5.881, 2.772, 3.921], [-5.881, -8.317, 3.921], [-7.841, 4.158, 3.921], [-3.921, -6.931, 3.921], [-7.841, -6.931, 3.921], [-7.841, -1.386, 3.921], [-3.921, -1.386, 3.921], [-7.854, -0.121, 5.969], [0.037, 0.036, 5.892], [-3.938, -0.014, 5.899], [-7.895, -5.511, 5.864], [-3.902, -5.517, 5.855], [-9.802, -4.067, 5.949], [-1.903, -4.19, 5.857], [-5.906, -4.171, 5.864], [-5.934, 1.335, 5.884], [-1.957, 1.384, 5.882], [-5.834, -8.181, 7.742], [-3.976, -1.522, 7.781], [-7.908, -6.965, 7.766], [-3.774, -6.912, 7.786], [-1.893, -2.735, 7.775], [-9.722, -2.824, 8.028], [-6.057, -2.777, 7.807], [-7.878, -1.226, 8.14], [-7.808, 4.238, 7.893], [-5.914, 2.704, 7.876], [-3.818, -5.376, 9.636], [-6.014, -9.521, 9.66], [-5.99, -4.351, 9.642], [-3.781, -0.147, 9.699], [-1.875, -3.799, 9.899], [-7.938, -6.015, 9.959], [-5.652, 1.521, 9.996], [-0.195, -0.071, 10.007], [-9.788, -4.621, 10.84], [-7.806, 0.667, 11.032], [-2.066, -1.391, 11.058], [-7.7, -8.2, 11.089], [-3.832, -6.993, 11.29], [-5.887, -2.676, 11.313], [-8.769, -2.019, 12.511], [-6.835, 3.53, 12.535], [-4.877, -0.246, 12.608], [-4.907, -9.367, 12.624], [-3.08, -3.928, 12.671], [-6.678, -5.659, 12.649], [-7.84, 0.79, 13.124], [-9.773, -4.799, 13.117], [-3.848, 2.67, 13.134], [-2.0, -1.152, 13.176], [-5.862, -2.992, 13.276], [-3.904, -6.593, 13.292], [-5.046, 2.066, 14.382], [-10.351, -3.685, 14.394], [-7.258, -0.341, 14.409], [-0.802, -0.552, 14.401], [-6.671, 1.33, 14.398], [-10.937, -5.358, 14.387], [-8.962, 0.196, 14.431], [-3.331, 1.508, 14.399], [-8.645, -4.228, 14.417], [-2.525, 0.007, 14.417], [-8.398, 1.868, 14.425], [-9.21, -5.894, 14.4], [-8.381, -7.362, 14.409], [-1.387, -2.211, 14.441], [-6.448, -1.834, 14.483], [-3.32, -7.742, 14.489], [-6.659, -7.918, 14.471], [-2.729, -6.087, 14.517], [-7.037, -3.495, 14.514], [-3.109, -1.661, 14.49], [-5.038, -7.198, 14.538], [-4.729, -2.385, 14.543], [-4.468, -5.528, 14.576], [-5.3, -4.049, 14.582], [-9.8, -4.801, 15.64], [-3.919, 2.599, 15.647], [-1.933, -1.082, 15.675], [-7.805, 0.768, 15.66], [-5.9, -2.918, 15.758], [-3.868, -6.659, 15.754], [-6.822, 3.517, 16.549], [-4.88, -0.176, 16.587], [-2.888, -3.884, 16.613], [-8.784, -2.026, 16.581], [-6.835, -5.711, 16.602], [-4.84, -9.428, 16.587], [-9.791, -4.787, 17.338], [-3.914, 2.594, 17.333], [-1.934, -1.088, 17.364], [-7.816, 0.755, 17.367], [-5.878, -2.923, 17.417], [-3.884, -6.643, 17.408], [-10.354, -3.683, 18.598], [-8.395, -7.379, 18.572], [-2.51, 0.014, 18.606], [-8.391, 1.865, 18.615], [-6.437, -1.824, 18.648], [-4.472, -5.528, 18.628], [-10.933, -5.353, 18.592], [-5.055, 2.042, 18.586], [-3.091, -1.651, 18.613], [-8.97, 0.196, 18.625], [-7.018, -3.495, 18.639], [-5.052, -7.199, 18.616], [-8.635, -4.231, 18.599], [-6.673, -7.932, 18.579], [-0.789, -0.538, 18.609], [-6.673, 1.315, 18.615], [-4.714, -2.379, 18.636], [-2.746, -6.081, 18.636], [-9.215, -5.897, 18.584], [-3.334, 1.495, 18.583], [-1.371, -2.2, 18.611], [-7.255, -0.346, 18.633], [-5.296, -4.041, 18.641], [-3.33, -7.747, 18.635], [-9.782, -4.795, 19.83], [-3.901, 2.606, 19.81], [-1.94, -1.099, 19.858], [-7.826, 0.764, 19.879], [-5.869, -2.93, 19.884], [-3.904, -6.638, 19.862], [-6.816, 3.516, 20.618], [-4.865, -0.176, 20.643], [-2.907, -3.877, 20.645], [-8.782, -2.026, 20.644], [-6.824, -5.721, 20.633], [-4.866, -9.421, 20.624], [-9.788, -4.785, 21.509], [-3.907, 2.605, 21.477], [-1.943, -1.116, 21.549], [-7.826, 0.755, 21.588], [-5.87, -2.922, 21.563], [-3.899, -6.624, 21.526]]}, "structure_relaxed_in_r2scan": {"lattice_angstrom": [[-7.841, 5.545, 0.0], [-3.921, -11.089, 0.0], [0.649, 5.445, 37.559]], "species": ["B", "B", "B", "B", "B", "B", "B", "B", "B", "B", "B", "B", "B", "B", "B", "B", "B", "B", "B", "B", "B", "B", "B", "B", "B", "B", "B", "B", "B", "B", "La", "La", "La", "La", "La", "La", "Ge", "Ge", "Ge", "Ge", "Si", "Ge", "Si", "Si", "Si", "Ge", "Ge", "Ge", "Si", "Si", "Si", "Ge", "Ge", "Si", "Ge", "Si", "Ge", "Si", "Ge", "Ge", "Ge", "Si", "Si", "Si", "Si", "Si", "Si", "Si", "Ge", "Ge", "Ge", "Ge", "Ge", "Si", "Si", "Si", "Si", "Si", "Ge", "Ge", "Ge", "Ge", "Ge", "Si", "Si", "Si", "Si", "Si", "Ge", "Ge", "Ge", "Ge", "Ge", "Si", "Si", "Si", "Si", "Si", "Ge", "Ge", "Ge", "Ge", "Ge", "Si", "Si", "Si", "Si", "Si", "Ge", "Ge", "Ge", "Ge", "Ge", "Si", "Si", "Si", "Si", "Si", "Ge", "Ge", "Ge", "Ge", "Ge", "Si", "Si", "Si", "Si", "Si", "Ge", "Ge", "Ge", "Ge", "Ge", "Si", "Ge", "Ge", "Ge", "Si", "Si", "Si", "Ge", "Ge", "Si", "Si", "Ge", "Ge", "Si", "Ge", "Si", "Ge", "Si", "Ge", "Si", "Ge", "Si", "Ge", "Si", "La", "La", "La", "La", "La", "La", "B", "B", "B", "B", "B", "B", "B", "B", "B", "B", "B", "B", "B", "B", "B", "B", "B", "B", "B", "B", "B", "B", "B", "B", "B", "B", "B", "B", "B", "B", "B", "B", "B", "B", "B", "B", "La", "La", "La", "La", "La", "La", "B", "B", "B", "B", "B", "B", "B", "B", "B", "B", "B", "B", "B", "B", "B", "B", "B", "B", "B", "B", "B", "B", "B", "B", "B", "B", "B", "B", "B", "B", "B", "B", "B", "B", "B", "B", "La", "La", "La", "La", "La", "La", "B", "B", "B", "B", "B", "B"], "cartesian_positions_angstrom": [[-5.134, -1.718, -14.861], [-5.724, -3.398, -14.836], [-1.208, 0.139, -14.817], [-3.984, -3.955, -14.846], [-7.916, 3.444, -14.822], [-5.948, -0.261, -14.839], [-7.1, 1.98, -14.825], [-7.309, 5.122, -14.801], [-7.684, 0.293, -14.816], [-5.943, -9.491, -14.768], [-5.353, -7.814, -14.779], [-3.406, -2.258, -14.82], [-1.802, -1.543, -14.798], [-5.359, 1.434, -14.799], [-7.309, -4.124, -14.782], [-3.16, -5.419, -14.809], [-3.756, 2.142, -14.78], [-9.272, -0.426, -14.797], [-3.749, -7.112, -14.766], [-9.86, -2.114, -14.759], [-9.625, -5.264, -14.778], [-7.068, -7.262, -14.738], [-7.892, -5.802, -14.733], [-9.032, -3.576, -14.723], [-4.585, -2.863, -13.607], [-0.624, -0.952, -13.569], [-6.524, 0.841, -13.565], [-6.512, -8.406, -13.495], [-2.588, -6.511, -13.502], [-8.451, -4.704, -13.438], [-3.536, -9.307, -12.912], [-1.635, -3.758, -12.967], [-7.454, -1.86, -12.95], [-5.562, 3.602, -12.935], [-5.449, -5.544, -12.914], [-3.645, -0.039, -12.911], [-4.76, -2.538, -11.598], [-0.498, -1.29, -11.556], [-6.795, 0.99, -11.542], [-6.097, -8.096, -11.434], [-8.253, -4.784, -11.383], [-2.524, -6.731, -11.412], [-2.636, -1.95, -10.673], [-7.961, -6.97, -10.339], [-8.38, -0.171, -10.224], [-10.022, -3.771, -10.117], [-5.898, -4.11, -10.091], [-5.181, 1.827, -9.961], [-3.918, -5.555, -9.784], [-11.609, -5.498, -9.718], [-3.596, -0.046, -9.63], [-2.12, -4.017, -9.531], [-5.69, -9.692, -9.584], [-5.915, -2.785, -7.976], [-7.854, -1.333, -8.036], [-9.785, -2.76, -7.933], [-7.848, -6.985, -7.875], [-5.89, 2.707, -7.816], [-7.808, 4.142, -7.798], [-3.91, -6.923, -7.812], [-3.96, -1.392, -7.71], [-5.858, -8.285, -7.711], [-1.958, -2.718, -7.598], [-3.951, 0.026, -5.814], [-7.838, -5.523, -5.935], [0.037, 0.008, -5.867], [-3.924, -5.524, -5.873], [-7.838, -0.053, -5.937], [-5.892, -4.128, -5.942], [-5.913, 1.363, -5.855], [-1.938, -4.211, -5.787], [-1.948, 1.351, -5.834], [-9.783, -4.127, -5.928], [-5.881, -8.317, -3.921], [-5.881, -2.772, -3.921], [-9.802, -2.772, -3.921], [-1.96, -2.772, -3.921], [-5.881, 2.772, -3.921], [-3.921, -1.386, -3.921], [-7.841, -6.931, -3.921], [-7.841, 4.158, -3.921], [-3.921, -6.931, -3.921], [-7.841, -1.386, -3.921], [-3.921, -5.545, -1.96], [-3.921, 0.0, -1.96], [-7.841, 0.0, -1.96], [-11.762, -5.545, -1.96], [-7.841, -5.545, -1.96], [-1.96, 1.386, -1.96], [-5.881, -4.158, -1.96], [-9.802, -4.158, -1.96], [-1.96, -4.158, -1.96], [-5.881, 1.386, -1.96], [-1.96, -2.772, 0.0], [-5.881, -8.317, 0.0], [-5.881, 2.772, 0.0], [-9.802, -2.772, 0.0], [-5.881, -2.772, 0.0], [-3.921, -6.931, 0.0], [-3.921, -1.386, 0.0], [-7.841, -1.386, 0.0], [-7.841, 4.158, 0.0], [-7.841, -6.931, 0.0], [-11.762, -5.545, 1.96], [-3.921, -5.545, 1.96], [-7.841, -5.545, 1.96], [-7.841, 0.0, 1.96], [-3.921, 0.0, 1.96], [-1.96, -4.158, 1.96], [-1.96, 1.386, 1.96], [-5.881, 1.386, 1.96], [-9.802, -4.158, 1.96], [-5.881, -4.158, 1.96], [-9.802, -2.772, 3.921], [-1.96, -2.772, 3.921], [-5.881, -2.772, 3.921], [-5.881, 2.772, 3.921], [-5.881, -8.317, 3.921], [-7.841, 4.158, 3.921], [-3.921, -6.931, 3.921], [-7.841, -6.931, 3.921], [-7.841, -1.386, 3.921], [-3.921, -1.386, 3.921], [-7.845, -0.117, 5.952], [0.039, 0.054, 5.872], [-3.927, -0.017, 5.9], [-7.888, -5.498, 5.842], [-3.902, -5.512, 5.845], [-9.8, -4.07, 5.933], [-1.897, -4.201, 5.842], [-5.897, -4.171, 5.858], [-5.928, 1.327, 5.876], [-1.958, 1.394, 5.889], [-5.829, -8.161, 7.75], [-3.976, -1.544, 7.777], [-7.91, -6.954, 7.744], [-3.765, -6.905, 7.77], [-1.883, -2.743, 7.746], [-9.702, -2.797, 7.982], [-6.062, -2.77, 7.78], [-7.866, -1.212, 8.121], [-7.805, 4.232, 7.848], [-5.914, 2.717, 7.844], [-3.827, -5.369, 9.639], [-6.031, -9.536, 9.655], [-5.984, -4.329, 9.638], [-3.791, -0.179, 9.703], [-1.841, -3.802, 9.878], [-7.925, -6.016, 9.94], [-5.665, 1.563, 10.0], [-0.203, -0.108, 9.98], [-9.811, -4.679, 10.935], [-7.77, 0.677, 11.083], [-2.046, -1.391, 11.076], [-7.709, -8.225, 11.099], [-3.845, -6.999, 11.274], [-5.914, -2.653, 11.294], [-8.761, -2.007, 12.46], [-6.844, 3.523, 12.601], [-4.892, -0.224, 12.622], [-4.885, -9.396, 12.626], [-3.046, -3.934, 12.662], [-6.72, -5.656, 12.654], [-7.824, 0.81, 13.147], [-9.784, -4.832, 13.144], [-3.853, 2.656, 13.149], [-1.983, -1.146, 13.188], [-5.848, -2.985, 13.25], [-3.909, -6.599, 13.269], [-5.056, 2.05, 14.424], [-10.348, -3.677, 14.414], [-7.252, -0.357, 14.427], [-0.787, -0.541, 14.442], [-6.654, 1.33, 14.443], [-10.95, -5.364, 14.434], [-8.968, 0.179, 14.438], [-3.323, 1.495, 14.426], [-8.633, -4.216, 14.431], [-2.525, 0.014, 14.441], [-8.394, 1.872, 14.465], [-9.208, -5.906, 14.446], [-8.377, -7.358, 14.439], [-1.386, -2.223, 14.461], [-6.436, -1.833, 14.477], [-3.325, -7.751, 14.48], [-6.648, -7.911, 14.473], [-2.729, -6.085, 14.511], [-7.033, -3.5, 14.51], [-3.116, -1.675, 14.491], [-5.051, -7.205, 14.527], [-4.709, -2.385, 14.533], [-4.474, -5.528, 14.557], [-5.294, -4.057, 14.554], [-9.793, -4.796, 15.676], [-3.909, 2.596, 15.678], [-1.937, -1.086, 15.701], [-7.81, 0.761, 15.693], [-5.886, -2.926, 15.759], [-3.877, -6.658, 15.755], [-6.825, 3.518, 16.494], [-4.882, -0.169, 16.522], [-2.887, -3.88, 16.576], [-8.787, -2.02, 16.549], [-6.852, -5.708, 16.559], [-4.853, -9.429, 16.529], [-9.787, -4.774, 17.35], [-3.91, 2.598, 17.344], [-1.939, -1.093, 17.37], [-7.822, 0.745, 17.371], [-5.874, -2.927, 17.41], [-3.891, -6.642, 17.4], [-10.356, -3.671, 18.608], [-8.396, -7.37, 18.587], [-2.512, 0.02, 18.618], [-8.393, 1.868, 18.62], [-6.435, -1.819, 18.646], [-4.474, -5.518, 18.626], [-10.944, -5.355, 18.602], [-5.065, 2.036, 18.596], [-3.1, -1.659, 18.617], [-8.982, 0.187, 18.627], [-7.026, -3.5, 18.64], [-5.065, -7.202, 18.619], [-8.628, -4.221, 18.608], [-6.668, -7.922, 18.593], [-0.784, -0.53, 18.614], [-6.666, 1.32, 18.615], [-4.705, -2.373, 18.636], [-2.743, -6.074, 18.632], [-9.216, -5.901, 18.593], [-3.335, 1.488, 18.597], [-1.371, -2.209, 18.615], [-7.256, -0.357, 18.632], [-5.294, -4.05, 18.642], [-3.335, -7.754, 18.635], [-9.787, -4.79, 19.841], [-3.906, 2.607, 19.825], [-1.941, -1.101, 19.863], [-7.821, 0.761, 19.879], [-5.865, -2.933, 19.889], [-3.912, -6.637, 19.865], [-6.841, 3.522, 20.702], [-4.882, -0.171, 20.692], [-2.89, -3.878, 20.691], [-8.783, -2.016, 20.69], [-6.839, -5.717, 20.673], [-4.866, -9.417, 20.674], [-9.788, -4.783, 21.502], [-3.906, 2.605, 21.48], [-1.934, -1.114, 21.536], [-7.821, 0.758, 21.556], [-5.867, -2.922, 21.555], [-3.914, -6.617, 21.517]]}}], "notes_on_the_results": {"notes": ["the search could add or remove atoms at the chemical potentials given, as if from a reservoir, and the interface energy includes what that gained; had the two crystals been their only source, with pure elements left over, the same cells would give 2.49 J/m², or less if those elements reacted in turn"]}, "run_times": ["structure search with the learned potential PET-MAD, 4 runs (124 to 253 atoms): 686 to 1,362 s each on 16 vCPUs (AMD EPYC, Intel Xeon).", "r²SCAN relaxation in our DFT code (253 atoms): 351 s on 16 vCPUs (AMD EPYC).", "r²SCAN single point in our DFT code (253 atoms): 321 s on 60 vCPUs (AMD EPYC)."]}